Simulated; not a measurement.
{"formula": "Y8C3Se4S", "space_group": "R-3m", "property": "electric field gradients and quadrupole couplings", "method": {"name": "r²SCAN", "program": "dft", "known_error": "In our tests on 74 crystals, 83 quadrupole couplings of various elements lay typically 10% from the measured ones, and within 25% four times in five, though small ones can be far off."}, "notes": ["The gradients are for atoms at rest. Vzz is the tensor's principal value of largest size. A coupling is the size of eQVzz/h, for the isotope's tabulated quadrupole moment Q (Stone, IAEA, INDC(NDS)-0833, 2021). A site's number counts its element's sites in the structure's order."], "caution": "Some of these results are doubtful; see the notes after them.", "values": {"sites": {"Y1": {"Vzz_1e21_V_per_m2": 0.66, "asymmetry": 0.0}, "Y2": {"Vzz_1e21_V_per_m2": 3.98, "asymmetry": 0.5}, "C": {"Vzz_1e21_V_per_m2": -0.18, "asymmetry": 0.35}, "Se1": {"Vzz_1e21_V_per_m2": 3.76, "asymmetry": 0.0}, "Se2": {"Vzz_1e21_V_per_m2": 3.93, "asymmetry": 0.87}, "S": {"Vzz_1e21_V_per_m2": -0.15, "asymmetry": 0.0, "Vzz_axis": "along c", "isotope": "33S", "quadrupole_coupling_size_MHz": 0.258, "highest_NQR_line_MHz": 0.129}}}, "structure": {"cell": {"a": 7.654, "c": 19.651}, "sites": [["Y", "6c", 0, 0, 0.2354], ["Y", "18h", 0.1567, 0.8433, 0.0967], ["C", "9d", 0.5, 0, 0.5], ["Se", "3a", 0, 0, 0], ["Se", "9e", 0.5, 0, 0], ["S", "3b", 0, 0, 0.5]], "relaxed_in": "r²SCAN", "starting_structure": "a calculated one from the Alexandria database"}, "ground_state": {"method": "r²SCAN", "program": "dft", "energy_above_hull_meV_per_atom": 3, "magnetic_order": "none"}, "notes_on_the_results": {"notes": ["At S, a coarser mesh of k-points changes the gradient by 14%.", "By Löwdin's projections, S's p orbital along the axis of Vzz holds 1.59 electrons, and the two across it 1.56 each on average. These counts move charge from anions to cations, so they compare only between sites with like neighbours, and to about 0.03 electron. In our tests an imbalance of under 0.2 electron followed the gradient poorly.", "At Y1, Y2, C, Se1 and Se2, a coarser mesh of k-points may change the gradient by up to a quarter, or by 0.04 × 10²¹ V/m² where it is small.", "Where the asymmetry is near 1, Vzz's sign and axis say little."]}, "run_times": {"this_property": ["r²SCAN single point with electric field gradients, 2 runs (16 atoms): 8 s (320 k-points) and 14 s (9×9×9 k-mesh) on 16 vCPUs (AMD EPYC).", "r²SCAN single point (16 atoms, 9×9×9 k-mesh): 24 s on 16 vCPUs (AMD EPYC).", "Together these used 12 vCPU-minutes."]}}